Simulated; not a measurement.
{"formula": "NbMo2Te2Se4", "space_group": "P3m1", "property": "band gap", "method": {"name": "HSE06, without phonons or spin–orbit coupling", "program": "dft", "known_error": "In our tests HSE06 left no gap in two magnets that are measured to have one of about 1 eV or more."}, "notes": ["The calculation keeps the crystal's symmetry, so it could miss a gap that needs orbitals or charges to order, or atoms to pair.", "Spin–orbit coupling, which is left out, can open a gap in a partly filled 4d or 5d shell.", "An atomic sphere holds only a third to three quarters of a 4d or 5d ion's spin.", "The remaining notes are on the crystal's structure and ground state.", "r²SCAN+rVV10 can give a metal moments that are too large, or that the real one lacks, and can choose the wrong order."], "caution": "The crystal's structure or ground state is in some doubt; see the notes after the results.", "structure": {"cell": {"a": 3.385, "c": 21.088}, "sites": [["Nb", "1a", 0, 0, 0], ["Mo", "1a", 0, 0, 0.361], ["Mo", "1b", "1/3", "2/3", 0.668], ["Te", "1b", "1/3", "2/3", 0.094], ["Te", "1b", "1/3", "2/3", 0.906], ["Se", "1a", 0, 0, 0.5906], ["Se", "1a", 0, 0, 0.7454], ["Se", "1b", "1/3", "2/3", 0.2836], ["Se", "1b", "1/3", "2/3", 0.4383]], "relaxed_in": "r²SCAN+rVV10", "starting_structure": "a calculated one from the Alexandria database"}, "values": {"band_gap_eV": 0.0, "sizes_of_the_largest_moments_within_atomic_spheres_μB": {"Nb": 0.4, "Te": 0.12}}, "ground_state": {"method": "r²SCAN+rVV10", "program": "dft", "energy_above_hull_meV_per_atom": 81, "band_gap_eV": 0.0, "band_gap_with_spin_orbit_eV": 0.0, "magnetic_order": "ferromagnetic", "kind_of_order_is_decided_in_this_method": false}, "notes_on_the_results": {"notes": ["The valence and conduction bands overlap, by at least 0.57 eV.", "It isn't counted as a half-metal in HSE06: the majority spin has a gap of 0.69 eV, but the Fermi level lies at or beyond its lower edge.", "The remaining notes are on the crystal's structure and ground state.", "The magnetic order is undecided, since the lowest states are too close to rank with confidence."]}, "run_times": {"this_property": ["HSE06 single point with band energies (9 atoms, 144 k-points, bands at 8 k-points, spin-polarised): 3.3 min on 16 vCPUs (Intel Xeon).", "HSE06 single point with band energies (9 atoms, 144 k-points, bands at 8 k-points, spin-polarised): 2.7 min on 32 vCPUs (Intel Xeon).", "PBEsol+U single point, 4 runs (9 atoms, 25 k-points, spin-polarised): 6 to 13 s each on 4 vCPUs, summing to 37 s.", "PBEsol+U search for the lowest filling of the orbitals (9 atoms, 25 k-points, spin-polarised, light settings): 99 s on 4 vCPUs (AMD EPYC).", "Together these used 2.5 vCPU-hours."]}}